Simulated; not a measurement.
{"formula": "TlFeF3", "space_group": "Cmmm", "property": "Bader charges", "method": {"name": "r²SCAN+U (U = 2.5 eV on Fe), with Bader's analysis of the density", "program": "our DFT code", "known_error": "In our tests on over 100 crystals, our DFT code's and VASP's mean charges of an element differed by 0.01 e in the median, and by about 0.3 e at most, in perchlorates, where our DFT code's match a calculation with all the electrons."}, "notes": ["A Bader charge is not an oxidation state: in a salt it's usually smaller, and in an alloy it also counts how the atoms share the space.", "Our own script averages the atoms' charges, and gives any maximum of the density on a bond between two like atoms of a non-metal or metalloid to those atoms.", "The values leave out spin–orbit coupling.", "The remaining notes are on the crystal's structure and ground state.", "In our tests on five chlorides and bromides, the gap in r²SCAN with a U was up to 1.5 eV too narrow. We have tested no fluoride, whose gap may be several eV too narrow.", "With spin–orbit coupling a gap in r²SCAN+U is usually too narrow, so it needn't be nearer the real one than the gap without.", "r²SCAN+U can choose the wrong magnetic order, or give one to a crystal that really has none.", "With a U, an order of the d orbitals can distort a crystal far more than it really does."], "structure": {"cell": {"a": 5.764, "b": 5.97, "c": 4.247}, "sites": [["Tl", "2a", 0, 0, 0], ["Fe", "2c", 0.5, 0, 0.5], ["F", "2b", 0.5, 0, 0], ["F", "4f", 0.25, 0.25, 0.5]], "relaxed_in": "r²SCAN+U (U = 2.5 eV on Fe)", "starting_structure": "a calculated one from the Materials Cloud three-dimensional crystals database, as copied in the data set Massive Atomic Diversity"}, "values": {"mean_charges_e": {"Tl": 0.88, "Fe": 1.6, "F": -0.83}, "mean_basin_volumes_Å3": {"Tl": 24.8, "Fe": 9.4, "F": 13.0}}, "ground_state": {"method": "r²SCAN+U", "program": "our DFT code", "energy_above_hull_meV_per_atom": 0, "magnetic_order": "antiferromagnetic"}, "notes_on_the_results": {"notes": ["The remaining notes are on the crystal's structure and ground state.", "The crystal's relaxation began in space group Pm-3m with 5 atoms in the primitive cell, and didn't keep that symmetry."]}, "run_times": {"this_property": ["Our DFT code, r²SCAN+U single point with Bader charges (10 atoms, 300 k-points, spin-polarised): 49 s on 4 vCPUs (AMD EPYC)."]}}